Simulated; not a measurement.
{"series": "Fe adatoms on free-standing monolayers", "what_changes": "the monolayer", "about": "These values are gathered from the members' own records, and the series may have further members that aren't given here. A pair of members is compared in the methods that have both. The methods disagree on it if two put it in opposite orders, each by more than any stated margin, and it's otherwise too close to tell if one is within that margin. Signs are counted likewise. A percentage is null where the mean size is within the margin. Agreement between methods doesn't show that they're right.", "quantities": [{"quantity": "barrier for hopping, in the easiest direction, in eV", "methods_and_checks": ["Plane-wave PAW in the DFT code. Sites and paths were searched on a learned potential that was corrected to each member's first method, and were converged in every semilocal one, while any hybrid's values are single points. A barrier for hopping is the highest saddle on the lowest route that was found from the adatom's lowest site to a copy of it, less that site's energy. On flat faces, mostly of metals, r²SCAN+rVV10's barriers have a median error of 26% against 87 measurements, which misses our mark of 20%. Only 9 of them weren't on metals."], "members": [{"member": "graphene", "note": "Its own record lists a doubt.", "r²SCAN+rVV10": 0.077, "rev-vdW-DF2": 0.411, "PBEsol": 0.799}, {"member": "monolayer 1T-HfSe₂", "note": "Its own record lists a doubt.", "r²SCAN+rVV10": 1.06, "rev-vdW-DF2": 1.142, "PBEsol": 1.273, "HSE06": 0.749}, {"member": "monolayer 1T-HfS₂", "note": "Its own record lists a doubt.", "r²SCAN+rVV10": 1.168, "rev-vdW-DF2": 1.247, "PBEsol": 1.42, "HSE06": 0.779}, {"member": "monolayer 1T-PtSe₂", "note": "Its own record lists a doubt.", "r²SCAN+rVV10": 0.444, "rev-vdW-DF2": 0.538, "PBEsol": 0.638, "HSE06": 0.327}, {"member": "monolayer 1T-PtS₂", "note": "Its own record lists a doubt, and the adatom is only metastable on the surface. A rearranged structure has an adsorption energy of -3.36 eV in r²SCAN+rVV10.", "rev-vdW-DF2": 0.344, "PBEsol": 0.726}, {"member": "monolayer 1T-SnS₂", "note": "Its own record lists a doubt.", "r²SCAN+rVV10": 0.797, "rev-vdW-DF2": 0.964, "PBEsol": 1.043, "HSE06": 0.471}, {"member": "monolayer 1T-ZrS₂", "note": "Its own record lists a doubt.", "r²SCAN+rVV10": 1.177, "rev-vdW-DF2": 1.303, "PBEsol": 1.468, "HSE06": 0.838}, {"member": "monolayer MoSe₂", "note": "Its own record lists a doubt.", "r²SCAN+rVV10": 0.611, "rev-vdW-DF2": 0.877, "PBEsol": 0.933, "HSE06": 0.106}, {"member": "monolayer MoS₂", "r²SCAN+rVV10": 0.775, "rev-vdW-DF2": 0.771, "PBEsol": 0.86, "HSE06": 0.526}, {"member": "monolayer MoTe₂", "note": "Its own record lists a doubt.", "r²SCAN+rVV10": 0.6, "rev-vdW-DF2": 0.836, "PBEsol": 1.072, "HSE06": 0.013}, {"member": "monolayer WS₂", "note": "Its own record lists a doubt.", "r²SCAN+rVV10": 0.844, "rev-vdW-DF2": 0.883, "PBEsol": 0.999, "HSE06": 0.588}, {"member": "monolayer h-BN", "note": "Its own record lists a doubt.", "r²SCAN+rVV10": 0.015, "PBEsol": 0.087, "HSE06": 0.116}]}, {"quantity": "adsorption energy, in eV", "methods_and_checks": ["Plane-wave PAW in the DFT code. Sites and paths were searched on a learned potential that was corrected to each member's first method, and were converged in every semilocal one, while any hybrid's values are single points. An adsorption energy is from the clean slab and the free atom, and is negative where the atom binds. Against 26 measured adsorption energies of metal atoms, nearly all on metals, r²SCAN+rVV10's median error is 26% (0.53 eV; always guessing the measured median gives 15%), and it binds too strongly in 21. That misses our mark of 10%."], "members": [{"member": "graphene", "note": "Its own record lists a doubt.", "r²SCAN+rVV10": -0.648, "rev-vdW-DF2": -0.865, "PBEsol": -1.449}, {"member": "monolayer 1T-HfSe₂", "note": "Its own record lists a doubt.", "r²SCAN+rVV10": -3.371, "rev-vdW-DF2": -3.622, "PBEsol": -4.376, "HSE06+D3(BJ)": -2.502}, {"member": "monolayer 1T-HfS₂", "note": "Its own record lists a doubt.", "r²SCAN+rVV10": -3.613, "rev-vdW-DF2": -3.883, "PBEsol": -4.674, "HSE06+D3(BJ)": -2.634}, {"member": "monolayer 1T-PtSe₂", "note": "Its own record lists a doubt.", "r²SCAN+rVV10": -2.176, "rev-vdW-DF2": -2.336, "PBEsol": -2.828, "HSE06+D3(BJ)": -1.58}, {"member": "monolayer 1T-PtS₂", "note": "Its own record lists a doubt, and the adatom is only metastable on the surface. A rearranged structure has an adsorption energy of -3.36 eV in r²SCAN+rVV10.", "r²SCAN+rVV10": -2.637, "rev-vdW-DF2": -2.665, "PBEsol": -3.517, "HSE06+D3(BJ)": -2.21}, {"member": "monolayer 1T-SnS₂", "note": "Its own record lists a doubt.", "r²SCAN+rVV10": -3.698, "rev-vdW-DF2": -4.153, "PBEsol": -4.683, "HSE06+D3(BJ)": -2.837}, {"member": "monolayer 1T-ZrS₂", "note": "Its own record lists a doubt.", "r²SCAN+rVV10": -3.976, "rev-vdW-DF2": -4.227, "PBEsol": -5.012, "HSE06+D3(BJ)": -3.01}, {"member": "monolayer MoSe₂", "note": "Its own record lists a doubt.", "r²SCAN+rVV10": -1.659, "rev-vdW-DF2": -1.849, "PBEsol": -2.404, "HSE06+D3(BJ)": -0.882}, {"member": "monolayer MoS₂", "r²SCAN+rVV10": -2.067, "rev-vdW-DF2": -2.283, "PBEsol": -2.873, "HSE06+D3(BJ)": -1.181}, {"member": "monolayer MoTe₂", "note": "Its own record lists a doubt.", "r²SCAN+rVV10": -1.649, "rev-vdW-DF2": -1.835, "PBEsol": -2.385, "HSE06+D3(BJ)": -0.944}, {"member": "monolayer WS₂", "note": "Its own record lists a doubt.", "r²SCAN+rVV10": -1.646, "rev-vdW-DF2": -1.953, "PBEsol": -2.569, "HSE06+D3(BJ)": -0.778}, {"member": "monolayer h-BN", "note": "Its own record lists a doubt.", "r²SCAN+rVV10": -0.39, "PBEsol": -0.567}]}]}